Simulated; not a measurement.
{"formula": "Ca6PN2Br3", "space_group": "C2/m", "property": "Bader charges", "method": {"name": "r²SCAN, with Bader's analysis of the density", "program": "our DFT code", "known_error": "In our tests on over 100 crystals, our DFT code's and VASP's mean charges of an element differed by 0.01 e in the median, and by about 0.3 e at most, in perchlorates, where our DFT code's match a calculation with all the electrons."}, "notes": ["A Bader charge is not an oxidation state: in a salt it's usually smaller, and in an alloy it also counts how the atoms share the space.", "Our own script averages the atoms' charges, and gives any maximum of the density on a bond between two like atoms of a non-metal or metalloid to those atoms.", "The remaining notes are on the crystal's structure and ground state.", "The gap in r²SCAN is typically 20 to 30% too narrow, by our tests."], "values": {"mean_charges_e": {"Ca": 1.45, "P": -2.01, "N": -2.05, "Br": -0.86}, "mean_basin_volumes_Å3": {"Ca": 13.8, "P": 36.0, "N": 22.6, "Br": 35.5}}, "structure": {"cell": {"a": 6.699, "b": 11.599, "c": 7.307, "beta": 107.82}, "sites": [["Ca", "4i", 0.3044, 0, 0.8164], ["Ca", "8j", 0.2443, 0.1829, 0.1841], ["P", "2a", 0, 0, 0], ["N", "4g", 0, 0.3334, 0], ["Br", "2d", 0, 0.5, 0.5], ["Br", "4h", 0, 0.164, 0.5]], "relaxed_in": "r²SCAN", "starting_structure": "a calculated one from the Alexandria database"}, "ground_state": {"method": "r²SCAN", "program": "our DFT code", "energy_above_hull_meV_per_atom": 31, "magnetic_order": "none"}, "run_times": {"this_property": ["Our DFT code, r²SCAN single point with Bader charges (12 atoms, 180 k-points): 11 s on 16 vCPUs (Intel Xeon)."]}}